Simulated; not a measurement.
{"formula": "Sc2Hf2Zr5", "space_group": "C2/m", "property": "orbital make-up of the electronic states", "method": {"name": "r²SCAN, with Löwdin's projections of the states", "program": "our DFT code", "known_error": "In our tests on 61 crystals, our DFT code and VASP agreed within 0.05 eV on a centre and 1 point on a share nine times in ten, but another choice of orbitals often changes a share by 10 to 60% of itself, and typically moves a centre by 0.1 eV, or by 0.3 for an early metal's d and 0.7 for a metal's p."}, "notes": ["Our DFT code projects the states on free atoms' orbitals, made orthogonal by Löwdin's method, and our own script averages over energy, so counts and shares are approximate.", "A shell's centre is the mean energy of the middle 80% of its filled states, over all its element's atoms, and its marks are the means around their 10% and 90% points. Its count includes its share of the bonds, so a formally empty shell has one too.", "Energies are from the Fermi level, and states are counted down to −17 eV. A shell may have gaps between its marks, so its centre is a mean and needn't be a level. Weight in a distant band can pull a mark far out, and the centre too.", "Densities of states are of both spins, and are converged to about 5%, except beside narrow peaks and in dips. Those at the Fermi level are averaged over about 0.1 eV, so beside a steep edge they take in its tail.", "The rest of the states lies in shells that aren't named, such as most elements' outer s, or in no orbital, as between the atoms. Most metals' empty p shells aren't projected on, so their neighbours' counts and shares take in part of that weight.", "The d shell of Sc is wide enough to take in part of the neighbours' states, so its weight in the filled states and at the Fermi level can be too high.", "These states are calculated without spin–orbit coupling, which would split Hf 5d."], "structure": {"cell": {"a": 16.622, "b": 3.209, "c": 9.621, "beta": 125.09}, "sites": [["Sc", "4i", 0.445, 0, 0.6682], ["Hf", "4i", 0.3321, 0, 0.0026], ["Zr", "2a", 0, 0, 0], ["Zr", "4i", 0.1173, 0, 0.6761], ["Zr", "4i", 0.222, 0, 0.3318]], "relaxed_in": "r²SCAN", "starting_structure": "a calculated one from the Alexandria database"}, "values": {"filled_shells": {"Sc 3d": {"electrons_per_atom": 1.8, "centre_eV": -1.14, "lower_mark_eV": -2.5, "upper_mark_eV": -0.2}, "Hf 5d": {"electrons_per_atom": 3.0, "centre_eV": -1.5, "lower_mark_eV": -2.8, "upper_mark_eV": -0.3}, "Zr 4d": {"electrons_per_atom": 3.2, "centre_eV": -1.29, "lower_mark_eV": -2.7, "upper_mark_eV": -0.2}}, "states_at_the_fermi_level_per_eV_per_atom": 1.37, "mean_states_per_eV_per_atom_in_ranges_from_the_fermi_level": {"−1.5 to 0 eV": 1.22, "−0.3 to 0 eV": 1.34, "0 to 0.3 eV": 1.41, "0 to 1.5 eV": 1.31}, "shares_at_the_fermi_level_percent": {"Zr 4d": 51, "Sc 3d": 17, "Hf 5d": 16, "the rest": 16}, "states_at_the_fermi_level_per_eV_per_atom_of_its_element": {"Sc 3d": 1.05, "Hf 5d": 0.98, "Zr 4d": 1.26}}, "ground_state": {"method": "r²SCAN", "program": "our DFT code", "energy_above_hull_meV_per_atom": 90, "magnetic_order": "none"}, "notes_on_the_results": {"notes": ["Within 1.5 eV of the Fermi level the density of states, per eV and atom and averaged over about 0.1 eV, is highest (1.52) at +0.65 eV. Within 1.5 eV of the Fermi level it is lowest (1.05) at +1.40 eV."]}, "run_times": {"this_property": ["Our DFT code, r²SCAN single point with density of states (9 atoms, 12×12×12 k-mesh, 22×22×22 k-mesh for the density of states): 4.5 min on 16 vCPUs (AMD EPYC)."]}}